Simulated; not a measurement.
{"material": "amorphous Si₃N₄ on SiGe₃", "family": "amorphous insulators on silicon, germanium and other cubic channels", "design": {"channel": "SiGe3", "host": "Si", "guest": null, "share": 0.4, "nitrogen": 1}, "what": "one periodic stack of amorphous Si₃N₄ and SiGe₃(001), with two interfaces", "formula": "Ge64N104Si94", "method": "A stack is periodic, with two abrupt interfaces on SiGe₃(001), and has no native oxide, interlayer, hydrogen or fixed charge. The insulator has just enough extra anions to take the electrons of the faces' cut bonds. The channel is an unstrained, ordered cell of eight atoms, and not a random alloy. The insulator was melted and quenched between the faces by the learned potential PET-MAD, with every mass set to 25 u, under restraints that keep the channel whole, its back bonds free of anions, the anions apart and the film unpolarised. Then r²SCAN relaxed it for up to about eight steps at one k-point, with the channel's inner planes held, and lined up the two sides by the potentials at their atoms. The insulator's edges are medians over 4 cells of the glass alone, which PET-MAD quenched and r²SCAN relaxed. They are from PBE0 with 1/ε∞ of exact exchange, in one snapshot of PET-MAD's zero-point and 300 K vibrations. The channel's edges are HSE06's at r²SCAN's lattice, with the valence edge raised as spin–orbit coupling raises r²SCAN's. The code is our DFT code, but for the channel's lattice and spin–orbit shift and the glass's ε∞, which are VASP's.", "check_against_measurements": {"summary": "This method failed its check, against internal photoemission from one group on 12 channels and photoemission from seven groups on silicon. Between channels, a change in the insulator's conduction edge over the channel's valence edge was 0.68 eV off (root mean square), where 0.5 was allowed and predicting no change gives 0.70. A change of insulator was 0.69 eV off for electrons, against 0.64, and 0.87 for holes, against 0.92. Without silica, both were about twice as far off as predicting no change. Against internal photoemission, the conduction edges of insulators other than silica lay 0.5 eV too low on silicon, on average, and 0.5 eV too high on germanium. Barriers for holes were 0.7 eV too high on average, and Al₂O₃'s and HfO₂'s on silicon 0.9 to 2.3 eV too high. Nine of the alloy channels weren't compared, SiGe among them. The channel's gap, which the barrier for electrons subtracts, is unchecked, as are the density, the permittivity and the bonds.", "properties": {}}, "caveats": ["The potential feels no long-range field, and it sets where the ions near the interface end up, and so the interface's dipole. Melting eight pairs again in r²SCAN moved their mean barriers by up to 0.7 eV, and the standard errors leave that out.", "A stack has a gap if r²SCAN gives it over 0.3 eV at its one k-point. The others are averaged in, and the mean is unsound if they are the majority.", "By our own rule, a cell is partly crystallised if its cations' strongest Bragg peak is over half a perfect crystal's. Glassy ones have 0.15 to 0.4 of it, and some lie between.", "The hybrid's gaps of these glasses can miss those of real films by about 2 eV either way. Silica's is 9.9 eV against a measured 8.9 (Afanas'ev and Stesmans, 2000)."], "this_stack": {"electron_barrier_ev": null, "hole_barrier_ev": null, "r2scan_gap_at_one_k_point_ev": 0.079}, "mean_of_all_stacks": {"electron_barrier_ev": null, "hole_barrier_ev": null, "percent_with_a_gap": 0.0}, "partly_crystallised": false, "strongest_bragg_peak_of_the_cations": 0.201, "mean_atom_of_the_channel_faces": {"bonds_to_insulator_anions": 1.625, "bonds_to_insulator_cations": 0.25, "bonds_along_the_face": 0.125, "share_with_under_four_bonds": 0.25}, "largest_force_left_ev_angstrom": 0.089, "quench_ps": 13.8, "structure_from_learned_potential": {"lattice_angstrom": [[11.229, 0.0, 0.0], [0.0, 11.229, 0.0], [0.0, 0.0, 32.837]], "sites_fractional": [["Ge", 0.9848, 0.9786, 0.4249], ["Ge", 0.2374, 0.2912, 0.4414], ["Ge", 0.9739, 0.5318, 0.4282], ["Ge", 0.276, 0.7725, 0.4183], ["Ge", 0.4827, 0.0011, 0.4113], ["Ge", 0.7863, 0.3042, 0.4281], ["Ge", 0.4845, 0.5032, 0.4318], ["Ge", 0.7492, 0.7745, 0.4195], ["Ge", 0.3578, 0.1585, 0.3855], ["Ge", 0.386, 0.6259, 0.3799], ["Ge", 0.8785, 0.1382, 0.3877], ["Ge", 0.8592, 0.633, 0.3774], ["Si", 0.1273, 0.409, 0.3901], ["Si", 0.1267, 0.8808, 0.381], ["Si", 0.6284, 0.392, 0.3874], ["Si", 0.6256, 0.8879, 0.3762], ["Si", 0.2517, 0.0093, 0.3428], ["Si", 0.252, 0.505, 0.3421], ["Si", 0.7593, 0.0112, 0.3416], ["Si", 0.7449, 0.4973, 0.3402], ["Ge", 0.0118, 0.2625, 0.3462], ["Ge", 0.0034, 0.7533, 0.3406], ["Ge", 0.5056, 0.2613, 0.344], ["Ge", 0.5064, 0.7539, 0.3387], ["Ge", 0.1264, 0.1236, 0.2992], ["Ge", 0.3736, 0.3764, 0.2992], ["Ge", 0.1264, 0.6236, 0.2992], ["Ge", 0.3736, 0.8764, 0.2992], ["Ge", 0.6264, 0.1236, 0.2992], ["Ge", 0.8736, 0.3764, 0.2992], ["Ge", 0.6264, 0.6236, 0.2992], ["Ge", 0.8736, 0.8764, 0.2992], ["Ge", 0.0014, 0.9986, 0.2555], ["Ge", 0.2486, 0.2514, 0.2555], ["Ge", 0.0014, 0.4986, 0.2555], ["Ge", 0.2486, 0.7514, 0.2555], ["Ge", 0.5014, 0.9986, 0.2555], ["Ge", 0.7486, 0.2514, 0.2555], ["Ge", 0.5014, 0.4986, 0.2555], ["Ge", 0.7486, 0.7514, 0.2555], ["Ge", 0.3736, 0.1236, 0.2128], ["Ge", 0.3736, 0.6236, 0.2128], ["Ge", 0.8736, 0.1236, 0.2128], ["Ge", 0.8736, 0.6236, 0.2128], ["Si", 0.1264, 0.3764, 0.2128], ["Si", 0.1264, 0.8764, 0.2128], ["Si", 0.6264, 0.3764, 0.2128], ["Si", 0.6264, 0.8764, 0.2128], ["Si", 0.2486, 0.9986, 0.171], ["Si", 0.2486, 0.4986, 0.171], ["Si", 0.7486, 0.9986, 0.171], ["Si", 0.7486, 0.4986, 0.171], ["Ge", 0.0014, 0.2514, 0.171], ["Ge", 0.0014, 0.7514, 0.171], ["Ge", 0.5014, 0.2514, 0.171], ["Ge", 0.5014, 0.7514, 0.171], ["Ge", 0.1264, 0.1236, 0.1282], ["Ge", 0.3736, 0.3764, 0.1282], ["Ge", 0.1264, 0.6236, 0.1282], ["Ge", 0.3736, 0.8764, 0.1282], ["Ge", 0.6264, 0.1236, 0.1282], ["Ge", 0.8736, 0.3764, 0.1282], ["Ge", 0.6264, 0.6236, 0.1282], ["Ge", 0.8736, 0.8764, 0.1282], ["Ge", 0.0043, 0.0015, 0.0828], ["Ge", 0.2554, 0.2444, 0.0819], ["Ge", 0.0109, 0.4939, 0.085], ["Ge", 0.2476, 0.7498, 0.0838], ["Ge", 0.507, 0.0004, 0.0828], ["Ge", 0.7473, 0.2492, 0.081], ["Ge", 0.5087, 0.4961, 0.0819], ["Ge", 0.7547, 0.7398, 0.0844], ["Ge", 0.3897, 0.1273, 0.0352], ["Ge", 0.376, 0.6226, 0.0406], ["Ge", 0.8746, 0.1201, 0.0387], ["Ge", 0.8813, 0.6091, 0.0418], ["Si", 0.133, 0.3733, 0.0412], ["Si", 0.1368, 0.8815, 0.0398], ["Si", 0.6368, 0.383, 0.0348], ["Si", 0.6356, 0.8682, 0.0435], ["Si", 0.3016, 0.9622, 0.999], ["Si", 0.2697, 0.4817, 0.9984], ["Si", 0.7622, 0.9714, 0.9983], ["Si", 0.791, 0.4833, 0.9908], ["Ge", 0.9933, 0.2648, 0.9965], ["Ge", 0.9837, 0.7672, 0.0032], ["Ge", 0.4909, 0.2835, 0.9866], ["Ge", 0.458, 0.8018, 0.0104], ["N", 0.9359, 0.2048, 0.5969], ["Si", 0.0786, 0.816, 0.7286], ["N", 0.0996, 0.9183, 0.8241], ["Si", 0.5966, 0.5316, 0.646], ["N", 0.9619, 0.3588, 0.6685], ["N", 0.7096, 0.5422, 0.5348], ["N", 0.5732, 0.2444, 0.9372], ["N", 0.0298, 0.7408, 0.947], ["Si", 0.396, 0.9474, 0.4829], ["N", 0.8017, 0.4657, 0.7582], ["N", 0.132, 0.1284, 0.7848], ["Si", 0.649, 0.6503, 0.5033], ["Si", 0.2518, 0.2233, 0.7757], ["N", 0.9365, 0.9589, 0.8978], ["N", 0.5428, 0.8411, 0.8345], ["N", 0.6612, 0.0307, 0.9687], ["N", 0.6823, 0.6498, 0.6257], ["Si", 0.0286, 0.4352, 0.5257], ["N", 0.134, 0.3934, 0.8243], ["Si", 0.6196, 0.7042, 0.8362], ["N", 0.8366, 0.8269, 0.661], ["N", 0.936, 0.8298, 0.526], ["Si", 0.4873, 0.8271, 0.5588], ["Si", 0.2079, 0.4599, 0.7423], ["N", 0.1229, 0.1899, 0.4527], ["Si", 0.695, 0.7695, 0.6575], ["N", 0.7716, 0.0122, 0.6094], ["Si", 0.3634, 0.2429, 0.7089], ["N", 0.2002, 0.8989, 0.7398], ["N", 0.9209, 0.5113, 0.8306], ["Si", 0.4426, 0.037, 0.7718], ["N", 0.5121, 0.5949, 0.8252], ["Si", 0.5005, 0.2517, 0.8179], ["Si", 0.0021, 0.7135, 0.5585], ["Si", 0.7098, 0.5774, 0.7653], ["N", 0.0809, 0.1951, 0.959], ["Si", 0.958, 0.1483, 0.7925], ["Si", 0.8407, 0.6426, 0.8402], ["N", 0.1365, 0.4875, 0.4924], ["N", 0.0468, 0.9819, 0.476], ["N", 0.3923, 0.7548, 0.5907], ["N", 0.1319, 0.2015, 0.6233], ["Si", 0.6006, 0.916, 0.7016], ["Si", 0.2487, 0.4291, 0.523], ["N", 0.4802, 0.6096, 0.6677], ["Si", 0.1437, 0.6555, 0.9266], ["N", 0.3171, 0.317, 0.4956], ["N", 0.3534, 0.4984, 0.766], ["N", 0.7353, 0.6803, 0.7995], ["N", 0.2866, 0.999, 0.9516], ["Si", 0.1404, 0.6421, 0.4916], ["N", 0.4177, 0.7245, 0.7499], ["N", 0.9202, 0.5764, 0.6709], ["N", 0.3334, 0.5636, 0.536], ["Si", 0.6713, 0.1245, 0.931], ["N", 0.9303, 0.7553, 0.8495], ["Si", 0.8366, 0.4796, 0.5519], ["N", 0.6236, 0.2423, 0.6356], ["N", 0.5295, 0.9704, 0.5723], ["N", 0.529, 0.3395, 0.8594], ["N", 0.8733, 0.8661, 0.4384], ["N", 0.5863, 0.3336, 0.7818], ["N", 0.9336, 0.099, 0.8417], ["N", 0.0737, 0.7612, 0.6813], ["N", 0.5698, 0.14, 0.6184], ["Si", 0.9367, 0.4332, 0.7855], ["N", 0.8841, 0.2866, 0.7884], ["N", 0.7178, 0.6519, 0.8734], ["N", 0.5048, 0.1814, 0.5275], ["N", 0.959, 0.5643, 0.5439], ["Si", 0.8155, 0.1289, 0.5801], ["N", 0.7552, 0.7071, 0.4718], ["N", 0.7295, 0.241, 0.7207], ["Si", 0.3828, 0.8541, 0.8363], ["N", 0.4123, 0.8222, 0.5125], ["N", 0.307, 0.7154, 0.8248], ["N", 0.2024, 0.5316, 0.9536], ["N", 0.695, 0.4354, 0.6699], ["N", 0.5327, 0.0949, 0.8117], ["Si", 0.486, 0.4911, 0.8636], ["N", 0.2466, 0.6294, 0.624], ["Si", 0.826, 0.9814, 0.6585], ["Si", 0.4948, 0.4248, 0.7515], ["N", 0.0111, 0.6668, 0.4631], ["Si", 0.0242, 0.484, 0.6975], ["Si", 0.0745, 0.2118, 0.574], ["N", 0.8096, 0.4314, 0.6006], ["N", 0.3697, 0.3921, 0.9695], ["N", 0.9856, 0.7367, 0.6056], ["N", 0.4, 0.9664, 0.874], ["Si", 0.0442, 0.0113, 0.8628], ["Si", 0.9491, 0.7231, 0.6529], ["Si", 0.9686, 0.9899, 0.5219], ["Si", 0.2591, 0.3597, 0.8493], ["N", 0.553, 0.5055, 0.9093], ["N", 0.5712, 0.4693, 0.5978], ["N", 0.87, 0.8751, 0.9776], ["Si", 0.2513, 0.6398, 0.8676], ["N", 0.847, 0.0874, 0.529], ["Si", 0.3886, 0.6685, 0.4975], ["N", 0.3714, 0.8972, 0.434], ["Si", 0.4866, 0.1203, 0.5757], ["Si", 0.1886, 0.982, 0.7866], ["N", 0.5806, 0.5501, 0.7416], ["N", 0.9126, 0.1027, 0.673], ["Si", 0.5522, 0.9928, 0.8539], ["N", 0.175, 0.5364, 0.6962], ["Si", 0.3937, 0.6316, 0.7911], ["N", 0.896, 0.0638, 0.7574], ["Si", 0.6997, 0.5543, 0.9139], ["Si", 0.1124, 0.2325, 0.9119], ["Si", 0.803, 0.2383, 0.518], ["N", 0.5962, 0.722, 0.5477], ["Si", 0.5937, 0.1418, 0.4894], ["N", 0.6384, 0.7612, 0.7074], ["N", 0.3384, 0.9485, 0.7963], ["Si", 0.1464, 0.09, 0.4901], ["N", 0.3011, 0.0632, 0.497], ["Si", 0.5205, 0.6675, 0.716], ["N", 0.7164, 0.2411, 0.5618], ["N", 0.3436, 0.2752, 0.8158], ["N", 0.8109, 0.1803, 0.9159], ["Si", 0.8998, 0.7692, 0.4793], ["Si", 0.283, 0.0136, 0.9036], ["N", 0.5908, 0.8829, 0.648], ["Si", 0.6204, 0.994, 0.615], ["N", 0.2667, 0.681, 0.4649], ["Si", 0.638, 0.6011, 0.5778], ["N", 0.3331, 0.4945, 0.8724], ["N", 0.7515, 0.408, 0.9002], ["N", 0.2566, 0.7371, 0.9059], ["N", 0.8921, 0.3632, 0.5187], ["Si", 0.352, 0.1899, 0.5224], ["Si", 0.7439, 0.3208, 0.7655], ["Si", 0.2902, 0.4302, 0.9257], ["N", 0.9911, 0.7674, 0.7635], ["Si", 0.1949, 0.6703, 0.6715], ["N", 0.5315, 0.0255, 0.4661], ["N", 0.0838, 0.0944, 0.5393], ["Si", 0.0401, 0.455, 0.8601], ["N", 0.34, 0.1728, 0.5764], ["Si", 0.6755, 0.3475, 0.5992], ["Si", 0.3465, 0.8458, 0.7271], ["N", 0.3152, 0.775, 0.68], ["N", 0.8797, 0.3688, 0.9711], ["N", 0.2412, 0.3093, 0.8991], ["N", 0.5201, 0.6167, 0.4741], ["N", 0.4732, 0.9484, 0.7278], ["N", 0.3578, 0.1788, 0.664], ["N", 0.6728, 0.0424, 0.8813], ["Si", 0.9395, 0.854, 0.933], ["Si", 0.8461, 0.4537, 0.6513], ["N", 0.0462, 0.4623, 0.7495], ["N", 0.4879, 0.3396, 0.7069], ["N", 0.9998, 0.335, 0.8929], ["N", 0.2405, 0.3149, 0.7324], ["N", 0.7441, 0.5905, 0.96], ["Si", 0.0048, 0.8059, 0.8117], ["Si", 0.8312, 0.0709, 0.8804], ["Si", 0.6068, 0.3578, 0.904], ["Si", 0.866, 0.3242, 0.9199], ["Si", 0.2783, 0.1884, 0.6246], ["Si", 0.2672, 0.6646, 0.5737], ["N", 0.1595, 0.0889, 0.8841], ["N", 0.7194, 0.0104, 0.6967], ["N", 0.1123, 0.5778, 0.8804], ["N", 0.1304, 0.3485, 0.5518], ["Si", 0.382, 0.702, 0.6401], ["N", 0.7101, 0.2259, 0.475], ["Si", 0.9862, 0.2165, 0.6475], ["N", 0.3656, 0.1476, 0.7501], ["Si", 0.6283, 0.3017, 0.6861], ["Si", 0.8183, 0.1118, 0.7188], ["N", 0.1493, 0.7055, 0.5409]]}, "structure_after_r2scan": {"lattice_angstrom": [[11.229, 0.0, 0.0], [0.0, 11.229, 0.0], [0.0, 0.0, 32.837]], "sites_fractional": [["Ge", 0.9755, 0.9685, 0.4277], ["Ge", 0.2245, 0.274, 0.4432], ["Ge", 0.968, 0.5266, 0.4288], ["Ge", 0.2624, 0.7662, 0.4206], ["Ge", 0.4732, 0.9913, 0.414], ["Ge", 0.781, 0.2949, 0.4311], ["Ge", 0.505, 0.5291, 0.4255], ["Ge", 0.7397, 0.7708, 0.4221], ["Ge", 0.3522, 0.1507, 0.3878], ["Ge", 0.3701, 0.6277, 0.3792], ["Ge", 0.8743, 0.1312, 0.3901], ["Ge", 0.8503, 0.631, 0.3791], ["Si", 0.1227, 0.4008, 0.3924], ["Si", 0.1171, 0.8762, 0.3828], ["Si", 0.6278, 0.3813, 0.3881], ["Si", 0.6194, 0.8858, 0.3783], ["Si", 0.2469, 0.0036, 0.3435], ["Si", 0.2449, 0.4965, 0.342], ["Si", 0.7557, 0.008, 0.3424], ["Si", 0.7415, 0.4947, 0.3403], ["Ge", 0.0068, 0.2567, 0.3468], ["Ge", 0.9983, 0.7484, 0.3411], ["Ge", 0.4979, 0.2554, 0.3444], ["Ge", 0.5046, 0.751, 0.3392], ["Ge", 0.1264, 0.1236, 0.2992], ["Ge", 0.3736, 0.3764, 0.2992], ["Ge", 0.1264, 0.6236, 0.2992], ["Ge", 0.3736, 0.8764, 0.2992], ["Ge", 0.6264, 0.1236, 0.2992], ["Ge", 0.8736, 0.3764, 0.2992], ["Ge", 0.6264, 0.6236, 0.2992], ["Ge", 0.8736, 0.8764, 0.2992], ["Ge", 0.0014, 0.9986, 0.2555], ["Ge", 0.2486, 0.2514, 0.2555], ["Ge", 0.0014, 0.4986, 0.2555], ["Ge", 0.2486, 0.7514, 0.2555], ["Ge", 0.5014, 0.9986, 0.2555], ["Ge", 0.7486, 0.2514, 0.2555], ["Ge", 0.5014, 0.4986, 0.2555], ["Ge", 0.7486, 0.7514, 0.2555], ["Ge", 0.3736, 0.1236, 0.2128], ["Ge", 0.3736, 0.6236, 0.2128], ["Ge", 0.8736, 0.1236, 0.2128], ["Ge", 0.8736, 0.6236, 0.2128], ["Si", 0.1264, 0.3764, 0.2128], ["Si", 0.1264, 0.8764, 0.2128], ["Si", 0.6264, 0.3764, 0.2128], ["Si", 0.6264, 0.8764, 0.2128], ["Si", 0.2486, 0.9986, 0.171], ["Si", 0.2486, 0.4986, 0.171], ["Si", 0.7486, 0.9986, 0.171], ["Si", 0.7486, 0.4986, 0.171], ["Ge", 0.0014, 0.2514, 0.171], ["Ge", 0.0014, 0.7514, 0.171], ["Ge", 0.5014, 0.2514, 0.171], ["Ge", 0.5014, 0.7514, 0.171], ["Ge", 0.1264, 0.1236, 0.1282], ["Ge", 0.3736, 0.3764, 0.1282], ["Ge", 0.1264, 0.6236, 0.1282], ["Ge", 0.3736, 0.8764, 0.1282], ["Ge", 0.6264, 0.1236, 0.1282], ["Ge", 0.8736, 0.3764, 0.1282], ["Ge", 0.6264, 0.6236, 0.1282], ["Ge", 0.8736, 0.8764, 0.1282], ["Ge", 0.004, 0.9997, 0.0836], ["Ge", 0.2554, 0.2423, 0.0835], ["Ge", 0.0082, 0.4939, 0.086], ["Ge", 0.2479, 0.7491, 0.0838], ["Ge", 0.5063, 0.0003, 0.0842], ["Ge", 0.7462, 0.2483, 0.0818], ["Ge", 0.507, 0.4961, 0.0823], ["Ge", 0.7549, 0.7379, 0.0858], ["Ge", 0.3857, 0.1242, 0.0372], ["Ge", 0.3726, 0.617, 0.0399], ["Ge", 0.8687, 0.1129, 0.0402], ["Ge", 0.8749, 0.6045, 0.0425], ["Si", 0.1287, 0.3688, 0.0442], ["Si", 0.131, 0.8779, 0.0402], ["Si", 0.6303, 0.3772, 0.0361], ["Si", 0.6324, 0.8644, 0.0461], ["Si", 0.2913, 0.9663, 0.0012], ["Si", 0.2606, 0.4732, 0.0003], ["Si", 0.7563, 0.9625, 0.9999], ["Si", 0.7814, 0.475, 0.9929], ["Ge", 0.9877, 0.261, 0.9994], ["Ge", 0.978, 0.7606, 0.0051], ["Ge", 0.4831, 0.2763, 0.989], ["Ge", 0.4493, 0.8044, 0.0139], ["N", 0.9232, 0.1825, 0.6], ["Si", 0.0622, 0.7942, 0.7314], ["N", 0.0851, 0.9005, 0.8273], ["Si", 0.5801, 0.5107, 0.6474], ["N", 0.9448, 0.3374, 0.6717], ["N", 0.699, 0.526, 0.5372], ["N", 0.562, 0.2314, 0.9405], ["N", 0.017, 0.7262, 0.9495], ["Si", 0.3852, 0.9346, 0.485], ["N", 0.7842, 0.4497, 0.7601], ["N", 0.1167, 0.11, 0.7884], ["Si", 0.6402, 0.6354, 0.5058], ["Si", 0.2377, 0.2037, 0.7783], ["N", 0.9217, 0.9449, 0.8996], ["N", 0.529, 0.8225, 0.8376], ["N", 0.6486, 0.0209, 0.9731], ["N", 0.6653, 0.6294, 0.6275], ["Si", 0.018, 0.4183, 0.5281], ["N", 0.1203, 0.3713, 0.8285], ["Si", 0.6052, 0.6851, 0.8369], ["N", 0.8217, 0.8049, 0.6638], ["N", 0.9256, 0.8143, 0.5295], ["Si", 0.4729, 0.8088, 0.5604], ["Si", 0.1933, 0.4398, 0.7432], ["N", 0.1067, 0.1856, 0.4602], ["Si", 0.6795, 0.7483, 0.6594], ["N", 0.7573, 0.9932, 0.6124], ["Si", 0.3474, 0.2209, 0.7108], ["N", 0.1845, 0.876, 0.743], ["N", 0.907, 0.493, 0.8326], ["Si", 0.4276, 0.0167, 0.774], ["N", 0.4965, 0.5768, 0.8274], ["Si", 0.487, 0.2328, 0.8196], ["Si", 0.9905, 0.6957, 0.5611], ["Si", 0.695, 0.5656, 0.7638], ["N", 0.0802, 0.1876, 0.9642], ["Si", 0.9434, 0.1341, 0.7943], ["Si", 0.8256, 0.6245, 0.841], ["N", 0.1243, 0.4733, 0.495], ["N", 0.0394, 0.9664, 0.4788], ["N", 0.3788, 0.7369, 0.5929], ["N", 0.119, 0.1874, 0.6262], ["Si", 0.5871, 0.8949, 0.7041], ["Si", 0.2378, 0.413, 0.5241], ["N", 0.4633, 0.5883, 0.6694], ["Si", 0.1289, 0.6381, 0.9283], ["N", 0.312, 0.3049, 0.4973], ["N", 0.3358, 0.4783, 0.7687], ["N", 0.7202, 0.6609, 0.801], ["N", 0.2908, 0.0001, 0.9535], ["Si", 0.1294, 0.6278, 0.4937], ["N", 0.4009, 0.7052, 0.7517], ["N", 0.9038, 0.5552, 0.6733], ["N", 0.322, 0.5495, 0.5371], ["Si", 0.6567, 0.1098, 0.9333], ["N", 0.9162, 0.7362, 0.8532], ["Si", 0.8251, 0.4612, 0.5545], ["N", 0.6092, 0.2236, 0.638], ["N", 0.5148, 0.9507, 0.5751], ["N", 0.5149, 0.3206, 0.8619], ["N", 0.8625, 0.859, 0.4433], ["N", 0.5718, 0.3157, 0.7842], ["N", 0.9194, 0.0874, 0.8444], ["N", 0.057, 0.7372, 0.6848], ["N", 0.5537, 0.119, 0.6214], ["Si", 0.9183, 0.4171, 0.7863], ["N", 0.8671, 0.2709, 0.7904], ["N", 0.7031, 0.6351, 0.8748], ["N", 0.4954, 0.165, 0.5307], ["N", 0.9482, 0.5456, 0.5483], ["Si", 0.8027, 0.1084, 0.5822], ["N", 0.7428, 0.6973, 0.4744], ["N", 0.7128, 0.2207, 0.7229], ["Si", 0.369, 0.8356, 0.8379], ["N", 0.3983, 0.807, 0.5146], ["N", 0.2936, 0.6967, 0.8274], ["N", 0.189, 0.5161, 0.9562], ["N", 0.6782, 0.4159, 0.6723], ["N", 0.5182, 0.0755, 0.8143], ["Si", 0.4726, 0.4733, 0.8653], ["N", 0.232, 0.6102, 0.6251], ["Si", 0.8125, 0.9605, 0.661], ["Si", 0.4781, 0.4045, 0.7534], ["N", 0.9976, 0.6527, 0.4668], ["Si", 0.0087, 0.4629, 0.6991], ["Si", 0.0622, 0.195, 0.5764], ["N", 0.7949, 0.4107, 0.603], ["N", 0.3592, 0.3817, 0.9727], ["N", 0.9764, 0.7187, 0.6088], ["N", 0.3872, 0.9473, 0.8765], ["Si", 0.0293, 0.9971, 0.8643], ["Si", 0.9334, 0.7016, 0.6553], ["Si", 0.9591, 0.9736, 0.5243], ["Si", 0.2468, 0.3399, 0.852], ["N", 0.5394, 0.4885, 0.9116], ["N", 0.5566, 0.4494, 0.5993], ["N", 0.8636, 0.866, 0.9799], ["Si", 0.2391, 0.6228, 0.8698], ["N", 0.8361, 0.0694, 0.5313], ["Si", 0.3751, 0.655, 0.4986], ["N", 0.3628, 0.8855, 0.4366], ["Si", 0.4734, 0.1015, 0.578], ["Si", 0.1735, 0.9627, 0.7887], ["N", 0.5618, 0.5309, 0.7442], ["N", 0.9002, 0.0815, 0.6763], ["Si", 0.5385, 0.9746, 0.856], ["N", 0.1593, 0.5159, 0.6976], ["Si", 0.3782, 0.6123, 0.7926], ["N", 0.8787, 0.0459, 0.7609], ["Si", 0.6853, 0.5402, 0.9154], ["Si", 0.1019, 0.2161, 0.9147], ["Si", 0.7926, 0.2203, 0.5204], ["N", 0.5813, 0.703, 0.5498], ["Si", 0.5844, 0.129, 0.4918], ["N", 0.6242, 0.7379, 0.71], ["N", 0.3226, 0.9315, 0.7995], ["Si", 0.136, 0.076, 0.4936], ["N", 0.2903, 0.0501, 0.4998], ["Si", 0.5026, 0.646, 0.7173], ["N", 0.7052, 0.2212, 0.5642], ["N", 0.3299, 0.2551, 0.8187], ["N", 0.7991, 0.1637, 0.92], ["Si", 0.8881, 0.7574, 0.4822], ["Si", 0.2727, 0.0008, 0.9054], ["N", 0.5771, 0.8635, 0.651], ["Si", 0.606, 0.9743, 0.6173], ["N", 0.2542, 0.6671, 0.4662], ["Si", 0.6227, 0.5814, 0.5793], ["N", 0.3196, 0.4769, 0.8755], ["N", 0.7387, 0.393, 0.9045], ["N", 0.2437, 0.7185, 0.909], ["N", 0.8822, 0.3451, 0.5226], ["Si", 0.3435, 0.1771, 0.5242], ["Si", 0.7275, 0.3038, 0.7668], ["Si", 0.279, 0.4155, 0.9277], ["N", 0.9749, 0.7494, 0.7672], ["Si", 0.1783, 0.6496, 0.6722], ["N", 0.521, 0.0125, 0.4693], ["N", 0.0731, 0.0754, 0.543], ["Si", 0.0261, 0.4375, 0.862], ["N", 0.3282, 0.158, 0.5787], ["Si", 0.6606, 0.3268, 0.6007], ["Si", 0.3304, 0.8255, 0.7281], ["N", 0.2984, 0.7541, 0.6816], ["N", 0.8695, 0.357, 0.9746], ["N", 0.2311, 0.2916, 0.9028], ["N", 0.5101, 0.6008, 0.476], ["N", 0.4598, 0.9267, 0.7309], ["N", 0.3412, 0.1533, 0.6666], ["N", 0.6581, 0.0278, 0.8847], ["Si", 0.9247, 0.8364, 0.9335], ["Si", 0.8293, 0.4321, 0.6535], ["N", 0.0319, 0.444, 0.7518], ["N", 0.4713, 0.318, 0.7093], ["N", 0.9883, 0.3198, 0.8976], ["N", 0.2263, 0.2942, 0.7351], ["N", 0.7328, 0.5788, 0.9615], ["Si", 0.989, 0.789, 0.815], ["Si", 0.8173, 0.057, 0.8827], ["Si", 0.5939, 0.3417, 0.9057], ["Si", 0.8528, 0.3087, 0.9229], ["Si", 0.2651, 0.1707, 0.6265], ["Si", 0.2555, 0.6473, 0.5749], ["N", 0.1424, 0.0715, 0.8889], ["N", 0.7073, 0.9879, 0.7002], ["N", 0.0988, 0.5605, 0.8829], ["N", 0.1208, 0.3316, 0.5541], ["Si", 0.3666, 0.6821, 0.6416], ["N", 0.7006, 0.2153, 0.4777], ["Si", 0.9729, 0.196, 0.6498], ["N", 0.3501, 0.127, 0.7527], ["Si", 0.6118, 0.2815, 0.6878], ["Si", 0.8035, 0.0924, 0.721], ["N", 0.137, 0.6888, 0.5433]]}, "definitions": "The barrier for holes is the channel's valence edge less the insulator's, and that for electrons is the insulator's conduction edge less the channel's. By our own rule, the glass's valence edge passes over one filled level for every 20 anions, which in oxides usually puts it 0.2 to 0.7 eV under the highest, and with nitrogen can put it further. Its conduction edge passes over up to as many empty levels that are spread over fewer than ten atoms.", "notes_on_the_results": {"why_null": "Most of this design's stacks have no gap, so charge can cross their interfaces and pin the line-up. The mean barriers are left null, as are those of each stack with no gap."}, "run_times": ["r²SCAN and HSE06 on the channel's crystal in our DFT code (8 atoms): 227 s on 16 vCPUs (AMD EPYC).", "melt, quench and vibrations of the glass with PET-MAD, 6 runs (133 atoms): 1,193 to 2,616 s each on 4 vCPUs (AMD EPYC, Intel Xeon).", "r²SCAN relaxation of the glass in our DFT code, 4 runs (133 atoms): 79 to 290 s each on 16 vCPUs (AMD EPYC, Intel Xeon).", "levels of the glass in our DFT code, once with HSE06 and twice with dielectric-dependent PBE0, 4 runs (133 atoms): 159 to 554 s each on 16 vCPUs (AMD EPYC).", "r²SCAN relaxation of the glass in our DFT code, with no result, 2 runs: 426 to 489 s each on 16 vCPUs (AMD EPYC, Intel Xeon).", "melt and quench of the insulator on the channel with PET-MAD, 10 runs (262 atoms): 1,150 to 2,037 s each on 16 vCPUs (AMD EPYC).", "r²SCAN relaxation of the stack in our DFT code, 10 runs (262 atoms): 220 to 588 s each on 16 vCPUs (Intel Xeon)."]}